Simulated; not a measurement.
{"formula": "Ag5Au6Al", "space_group": "Cmmm", "property": "Bader charges", "method": {"name": "r²SCAN, with Bader's analysis of the density", "program": "our DFT code", "known_error": "In our tests on over 100 crystals, our DFT code's and VASP's mean charges of an element differed by 0.01 e in the median, and by about 0.3 e at most, in perchlorates, where our DFT code's match a calculation with all the electrons."}, "notes": ["Sites are numbered by element in the order of the structure's list, and are given only where an element's atoms differ by 0.05 e or more.", "A Bader charge is not an oxidation state: in a salt it's usually smaller, and in an alloy it also counts how the atoms share the space.", "Our own script averages the atoms' charges, and gives any maximum of the density on a bond between two like atoms of a non-metal or metalloid to those atoms.", "Electrons between the atoms, as in an electride, count as an atom's unless the density has a maximum there.", "The values leave out spin–orbit coupling."], "values": {"mean_charges_e": {"Ag": 0.17, "Au": -0.42, "Al": 1.64}, "charges_of_unlike_sites_e": {"Ag1": 0.2, "Ag2": 0.2, "Ag3": 0.14, "Au1": -0.52, "Au2": -0.37}, "mean_basin_volumes_Å3": {"Ag": 15.8, "Au": 19.7, "Al": 8.4}}, "structure": {"cell": {"a": 4.119, "b": 12.426, "c": 8.039}, "sites": [["Ag", "2a", 0, 0, 0], ["Ag", "4i", 0, 0.3333, 0], ["Ag", "4j", 0, 0.3317, 0.5], ["Au", "4l", 0, 0.5, 0.2646], ["Au", "8n", 0, 0.1632, 0.2541], ["Al", "2d", 0, 0, 0.5]], "relaxed_in": "r²SCAN", "starting_structure": "a calculated one from the Alexandria database"}, "ground_state": {"method": "r²SCAN", "program": "our DFT code", "energy_above_hull_meV_per_atom": 23, "magnetic_order": "none"}, "run_times": {"this_property": ["Our DFT code, r²SCAN single point with Bader charges (12 atoms, 432 k-points): 40 s on 4 vCPUs (AMD EPYC)."]}}